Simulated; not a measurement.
{"formula": "ZnGa2Te2Se2", "space_group": "C2", "property": "relaxed structure and formation energy", "method": {"name": "r²SCAN+rVV10", "program": "dft", "known_error": "On compounds with a large volume per atom in our tests, it missed measured formation enthalpies by 0.06 eV per atom and volumes by 1.7% on average. Its competing phases and elements may have used any of our builds. Put on one zero, their energies agreed within 0.13 meV per atom in nine of ten, but about one magnetic run in fifty ended in another state."}, "notes": ["A learned potential took the relaxation's first steps, and DFT finished it. No distortion of lower symmetry was looked for, except any that an order of spins or orbitals brings, so the crystal may be unstable against one.", "The values with spin–orbit coupling rest on a further run, with no atom moved. All the others leave it out.", "The hull is built from a list of measured and predicted phases of these elements, in the same method. Most of those were relaxed by a learned potential and then loosely by DFT, which in a few left the potential's cell as it was.", "A label such as Ga1 counts that element's sites, in the structure's order.", "Our list of phases has no other structure of this formula, so none was compared.", "The gap in r²SCAN+rVV10 is typically 20 to 30% too narrow, by our tests.", "With spin–orbit coupling a gap in r²SCAN+rVV10 is usually too narrow, so it needn't be nearer the real one than the gap without."], "structure": {"cell": {"a": 8.067, "b": 11.244, "c": 5.777, "beta": 133.87}, "sites": [["Zn", "2a", 0, 0, 0], ["Ga", "2a", 0, 0.5021, 0], ["Ga", "2b", 0, 0.266, 0.5], ["Te", "4c", 0.2274, 0.6418, 0.4989], ["Se", "4c", 0.2484, 0.375, 0.0052]], "relaxed_in": "r²SCAN+rVV10", "before_relaxation": {"source": "a calculated one, made by putting other elements into a structure from the Materials Project or the Crystallography Open Database and relaxing it with the learned potential PET-OMat", "space_group": "C2", "cell": {"a": 8.203, "b": 11.444, "c": 5.876, "beta": 133.72}, "sites": [["Zn", "2a", 0, 0, 0], ["Ga", "2a", 0, 0.5012, 0], ["Ga", "2b", 0, 0.2651, 0.5], ["Te", "4c", 0.2271, 0.6404, 0.4986], ["Se", "4c", 0.2479, 0.3739, 0.0042]]}}, "values": {"formation_energy_eV_per_atom": -0.584, "energy_above_hull_meV_per_atom": 20, "cohesive_energy_eV_per_atom": 3.18, "band_gap_eV": 1.27, "gap_is_direct": false, "least_direct_gap_eV": 1.44, "density_g_per_cm3": 5.43, "volume_Å3_per_atom": 26.99, "magnetic_order": "none", "formation_energy_with_spin_orbit_eV_per_atom": -0.579, "band_gap_with_spin_orbit_eV": 1.14, "least_direct_gap_with_spin_orbit_eV": 1.31, "dimensions_of_bonding": 3, "is_polar": true, "nearest_neighbours_Å": {"Ga–Se": 2.44, "Zn–Se": 2.49, "Ga–Te": 2.6}, "neighbours": {"Zn": "2 Se at 2.49 Å and 2 Te at 2.63 Å [ZnSe₂Te₂ tetrahedron, angles 105 to 113°]", "Ga1": "2 Se at 2.44 Å and 2 Te at 2.61 Å [GaSe₂Te₂ tetrahedron, angles 106 to 113°]", "Ga2": "2 Se at 2.44 Å and 2 Te at 2.60 Å [GaSe₂Te₂ tetrahedron, angles 105 to 120°]", "Te": "2 Ga at 2.60 and 2.61 Å and 1 Zn at 2.63 Å", "Se": "2 Ga at 2.44 Å and 1 Zn at 2.49 Å"}, "shortest_distances_of_other_pairs_Å": {"Zn–Ga": 3.92, "Ga–Ga": 3.92}, "lowest_mixture_of_other_formulas": [{"formula": "ZnGa2Se4", "space_group": "I-4", "share_of_atoms": 0.5, "formation_energy_eV_per_atom": -0.76, "structure_is_from": "the Materials Project"}, {"formula": "ZnGa2Te4", "space_group": "I-4", "share_of_atoms": 0.5, "formation_energy_eV_per_atom": -0.447, "structure_is_from": "the Materials Project"}], "energy_above_that_mixture_meV_per_atom": 20}, "notes_on_the_results": {"notes": ["Through its 2 Te and 2 Se, Zn shares corners with 8 Ga. Through its 2 Te and 2 Se, each Ga shares corners with 4 Zn and 4 Ga (Ga–Se/Te–Ga 106 to 107°).", "The formation energy is relative to hcp Zn, α-Ga, trigonal Te and trigonal Se.", "No moments survive from a start with parallel spins.", "The band gap is indirect, from Γ to the zone-boundary point k = (1, 0, −0.5). The least direct gap lies at Γ. Here k is in the reciprocal axes of the conventional cell."]}, "run_times": {"relaxation_and_ground_state": ["The learned potential PET-MAD, first guess at the structure, which DFT may not use (7 atoms): 14 s on 4 vCPUs (AMD EPYC).", "r²SCAN+rVV10 single point, 3 runs (7 atoms): from 10 s (32 k-points) to 22 s (48 k-points, spin-polarised) on 4 vCPUs (AMD EPYC), summing to 50 s.", "r²SCAN+rVV10 relaxation (7 atoms, 48 k-points, 5 steps): 21 s on 4 vCPUs (AMD EPYC).", "r²SCAN+rVV10 single point with band energies, 2 runs (7 atoms, 48 k-points): 13 s (bands at 10 k-points) and 23 s (bands at 104 k-points) on 4 vCPUs (AMD EPYC).", "r²SCAN+rVV10+SOC single point with band energies, 2 runs (7 atoms, 32 k-points): 11 s (bands at 9 k-points) and 19 s (with a search for the band edges over many further k-points) on 16 vCPUs (AMD EPYC).", "Together these used 16 vCPU-minutes."]}}